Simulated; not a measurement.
{"formula": "C6H6CdN10O2S", "space_group": "P-1", "property": "one free layer's structure and bands, and the energy to peel it off the crystal", "method": {"name": "r²SCAN+rVV10, with HSE06 for the gap that is marked so", "program": "dft", "known_error": "In our tests its exfoliation energies lay within the wide scatter of measurements for three crystals and 35% under the one measurement for a fourth, the gaps of 11 monolayers were on average a fifth narrower than tunnelling spectra give on a substrate (which itself narrows them), and the ionisation energies of three dichalcogenides were within 0.15 eV of the usual values on a substrate, so that with the narrow gaps their affinities came out 0.4 to 0.6 eV too large, while wide-gap BN's ionisation energy was 1.5 eV too small. Those tests were all without HSE06."}, "notes": ["Here k is in the reciprocal vectors of the layer's cell.", "The layer's values leave out spin–orbit coupling.", "The shortest contact between the crystal's layers is N–H.", "The layer was relaxed with about 14 Å of vacuum between its images, keeping its symmetry, and wasn't tested for distortions or unstable vibrations. Its cell is converged to about 0.3% by its stress, with any steps made between relaxations in fixed cells.", "The space group and the ground state are the bulk crystal's, as are the sizes of the errors in the later notes, though their warnings about the method hold for the layer too.", "The remaining notes are on the crystal's structure and ground state.", "r²SCAN makes azides too stable beside N₂. So an azide can seem stable though the real one would release energy by giving off N₂.", "The gap in r²SCAN+rVV10 is typically 20 to 30% too narrow, by our tests."], "caution": "Some of these results are doubtful; see the notes after them.", "values": {"exfoliation_energy_meV_per_Å2": 14.6, "exfoliation_energy_meV_per_atom": 19, "layer_band_gap_eV": 3.24, "layer_gap_is_direct": null, "layer_least_direct_gap_eV": 3.24, "layer_least_direct_gap_at": "k = (0, 0.5)", "layer_band_gap_hse06_eV": 4.16, "layer_ionisation_energy_eV": 5.55, "layer_electron_affinity_eV": 2.31, "layer_magnetic_order": "none", "layer_thickness_between_outermost_nuclei_Å": 9.11, "layer_strain_when_freed_percent": {"least": -1.6, "greatest": 0.3}, "layer_spacing_in_the_crystal_Å": 8.9, "shortest_contact_between_layers_Å": 2.27}, "structure": {"free_layer": {"layer_group_in_its_standard_setting": "p-1", "cell": {"a": 6.51, "b": 10.622, "gamma": 97.03}, "columns": ["element", "x", "y", "height_Å"], "atoms": [["Cd", 0.7655, 0.0755, -0.121], ["Cd", 0.2345, 0.9245, 0.121], ["C", 0.321, 0.6853, -3.516], ["C", 0.0213, 0.3361, -3.491], ["C", 0.8704, 0.2571, -2.882], ["C", 0.2872, 0.7926, -2.861], ["C", 0.1082, 0.2999, -1.378], ["C", 0.3289, 0.6562, -1.307], ["C", 0.6711, 0.3438, 1.307], ["C", 0.8918, 0.7001, 1.378], ["C", 0.7128, 0.2074, 2.861], ["C", 0.1296, 0.7429, 2.882], ["C", 0.9787, 0.6639, 3.491], ["C", 0.679, 0.3147, 3.516], ["O", 0.4604, 0.4411, -4.096], ["O", 0.5247, 0.4208, -1.627], ["O", 0.4753, 0.5792, 1.627], ["O", 0.5396, 0.5589, 4.096], ["N", 0.3636, 0.1266, -3.344], ["N", 0.1734, 0.3633, -2.526], ["N", 0.3469, 0.5978, -2.515], ["N", 0.4037, 0.1022, -2.259], ["N", 0.7813, 0.7247, -1.947], ["N", 0.8501, 0.8246, -1.598], ["N", 0.9261, 0.2356, -1.573], ["N", 0.2925, 0.7729, -1.496], ["N", 0.929, 0.9268, -1.235], ["N", 0.444, 0.0782, -1.123], ["N", 0.556, 0.9218, 1.123], ["N", 0.071, 0.0732, 1.235], ["N", 0.7075, 0.2271, 1.496], ["N", 0.0739, 0.7644, 1.573], ["N", 0.1499, 0.1754, 1.598], ["N", 0.2187, 0.2753, 1.947], ["N", 0.5963, 0.8978, 2.259], ["N", 0.6531, 0.4022, 2.515], ["N", 0.8266, 0.6368, 2.526], ["N", 0.6364, 0.8734, 3.344], ["H", 0.3329, 0.6615, -4.555], ["H", 0.0399, 0.3728, -4.491], ["H", 0.7262, 0.2141, -3.302], ["H", 0.2588, 0.8826, -3.275], ["H", 0.1999, 0.3046, -0.476], ["H", 0.3468, 0.61, -0.361], ["H", 0.6532, 0.39, 0.361], ["H", 0.8001, 0.6954, 0.476], ["H", 0.7412, 0.1174, 3.275], ["H", 0.2738, 0.7859, 3.302], ["H", 0.9601, 0.6272, 4.491], ["H", 0.6671, 0.3385, 4.555], ["S", 0.4033, 0.4502, -2.737], ["S", 0.5967, 0.5498, 2.737]], "relaxed_in": "r²SCAN+rVV10"}, "bulk_crystal": {"cell": {"a": 6.535, "b": 9.841, "c": 10.751, "alpha": 64.88, "beta": 81.98, "gamma": 89.3}, "sites": [["Cd", "2i", 0.2335, 0.0103, 0.072], ["C", "2i", 0.0056, 0.3831, 0.183], ["C", "2i", 0.0976, 0.8569, 0.7485], ["C", "2i", 0.1493, 0.3125, 0.1312], ["C", "2i", 0.2521, 0.6728, 0.3368], ["C", "2i", 0.2792, 0.602, 0.4721], ["C", "2i", 0.3145, 0.8514, 0.3954], ["O", "2i", 0.4197, 0.5442, 0.7347], ["O", "2i", 0.4885, 0.1783, 0.364], ["N", "2i", 0.0834, 0.1642, 0.1745], ["N", "2i", 0.0784, 0.1486, 0.8793], ["N", "2i", 0.1518, 0.7256, 0.7401], ["N", "2i", 0.1659, 0.1895, 0.7628], ["N", "2i", 0.2438, 0.2298, 0.6489], ["N", "2i", 0.2734, 0.8266, 0.2913], ["N", "2i", 0.3192, 0.7174, 0.5091], ["N", "2i", 0.324, 0.6388, 0.0059], ["N", "2i", 0.3795, 0.758, 0.9858], ["N", "2i", 0.4354, 0.8829, 0.9632], ["H", "2i", -0.0053, 0.4979, 0.1684], ["H", "2i", 0.1954, 0.959, 0.6989], ["H", "2i", 0.222, 0.6238, 0.2681], ["H", "2i", 0.2935, 0.3605, 0.0646], ["H", "2i", 0.2774, 0.4849, 0.5439], ["H", "2i", 0.3449, 0.959, 0.3952], ["S", "2i", 0.3772, 0.6971, 0.6623]], "relaxed_in": "r²SCAN+rVV10", "starting_structure": "a measured one from the Crystallography Open Database"}}, "ground_state": {"method": "r²SCAN+rVV10", "program": "dft", "energy_above_hull_meV_per_atom": 405, "magnetic_order": "none"}, "notes_on_the_results": {"notes": ["The layer's gap comes out indirect, with its valence top at k = (0, 0.5) and its conduction bottom at k = (0.5, −0.5), but by under 0.1 eV, too little for the method to settle.", "In HSE06, by the DFT code, at the same positions and without spin–orbit coupling, the layer's gap is 4.16 eV, direct or nearly so. The crystal's gap in HSE06 is 4.22 eV."]}, "run_times": {"this_property": ["r²SCAN+rVV10 single point, 11 runs (52 atoms): from 12 s to 19 s (both of those: 36 k-points) on 16 vCPUs (AMD EPYC), summing to 2.8 min.", "r²SCAN+rVV10 relaxation in a fixed cell, 8 runs (52 atoms): from 35 s (36 k-points, 9 steps) to 58 s (36 k-points, 11 steps) on 16 vCPUs (AMD EPYC), summing to 6.0 min.", "r²SCAN+rVV10 single point with band energies, 2 runs (52 atoms, 12 k-points, cell with vacuum): 50 s (bands at 40 k-points) and 78 s (bands at 54 k-points) on 16 vCPUs (AMD EPYC).", "HSE06 single point with band energies, 2 runs (52 atoms): 30 s (12 k-points, bands at 2 k-points) and 43 s (6 k-points, bands at 3 k-points, cell with vacuum) on 32 vCPUs (AMD EPYC).", "Together these used 3.6 vCPU-hours."]}}